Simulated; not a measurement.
{"formula": "Bi2WO6", "space_group": "Cmc2_1", "property": "Seebeck coefficient against doping and temperature", "of": {"carriers": "holes"}, "method": {"name": "Boltzmann equation at a constant relaxation time, on HSE06's bands with spin–orbit coupling, as our own script fitted them to its levels and r²SCAN's", "program": "The DFT code and BoltzTraP2 26.3.1", "known_error": "In our only tests with gaps over 1 eV in r²SCAN, on three oxides and TiCoSb, whose gaps reach 2.2 eV, it fell short of all 14 measured coefficients, typically by a third."}, "notes": ["BoltzTraP2 interpolated the bands from 435 k-points that symmetry leaves distinct, and misses further points near the edges by about 4 meV.", "Each mass is that of one parabolic band with as many holes and the same conductivity or Seebeck coefficient.", "The values without an axis are for grains of all orientations side by side.", "While one sign of carrier conducts, the coefficient depends on how the relaxation time changes with energy, and not on its length. The second set of values has scattering in proportion to the density of states, which in doped crystals missed measurements by more, nearly always falling short, and sometimes had the wrong sign.", "Doping only moves the Fermi level in the static crystal's bands, which is crude at 10²¹ per cm³. Phonon drag and polarons are left out, and whether the crystal can be so doped or so heated isn't calculated.", "The remaining notes are on the crystal's structure and ground state.", "With spin–orbit coupling a gap in r²SCAN is usually too narrow, so it needn't be nearer the real one than the gap without."], "caution": "Some of these results are doubtful; see the notes after them.", "values": {"net_doping_per_cm3": [1e+18, 1e+19, 1e+20, 1e+21], "seebeck_coefficient_microvolt_per_K": {"300 K": [734, 535, 340, 162], "600 K": [822, 624, 426, 232], "900 K": [860, 662, 463, 266]}, "seebeck_coefficient_with_scattering_by_density_of_states_microvolt_per_K": {"300 K": [669, 471, 276, 105], "600 K": [771, 573, 376, 190], "900 K": [834, 636, 438, 247]}, "seebeck_coefficient_by_axis_microvolt_per_K": {"a": {"300 K": [727, 529, 334, 160], "600 K": [828, 630, 432, 241], "900 K": [869, 670, 472, 276]}, "b": {"300 K": [738, 540, 343, 161], "600 K": [816, 618, 420, 225], "900 K": [853, 654, 456, 259]}, "c": {"300 K": [729, 531, 336, 163], "600 K": [828, 630, 432, 240], "900 K": [867, 669, 471, 274]}}, "conductivity_over_relaxation_time_1e18_per_ohm_m_s": {"300 K": [0.0095, 0.095, 0.94, 9.0], "600 K": [0.0081, 0.081, 0.81, 7.8], "900 K": [0.0071, 0.071, 0.7, 6.9]}, "conductivity_over_relaxation_time_by_axis_1e18_per_ohm_m_s": {"a": {"300 K": [0.0024, 0.024, 0.24, 2.2], "600 K": [0.0021, 0.021, 0.21, 2.0], "900 K": [0.0019, 0.019, 0.19, 1.8]}, "b": {"300 K": [0.015, 0.15, 1.5, 15], "600 K": [0.013, 0.13, 1.3, 12], "900 K": [0.011, 0.11, 1.1, 11]}, "c": {"300 K": [0.011, 0.11, 1.1, 10], "600 K": [0.0093, 0.093, 0.92, 9.0], "900 K": [0.0083, 0.083, 0.83, 8.2]}}, "fermi_level_below_the_valence_band_top_eV": {"300 K": [-0.16, -0.1, -0.03, 0.04], "600 K": [-0.37, -0.25, -0.13, 0.0], "900 K": [-0.61, -0.43, -0.25, -0.06]}, "conductivity_mass_in_electron_masses": {"300 K": [3.0, 3.0, 3.0, 3.1], "600 K": [3.5, 3.5, 3.5, 3.6], "900 K": [4.0, 4.0, 4.0, 4.1]}, "seebeck_mass_in_electron_masses": {"300 K": [6.4, 6.4, 6.5, 6.8], "600 K": [6.4, 6.4, 6.4, 6.3], "900 K": [5.7, 5.7, 5.7, 5.6]}, "highest_power_factor_over_relaxation_time_1e10_W_per_m_K2_s": {"300 K": 24, "600 K": 42, "900 K": 49}, "doping_at_that_power_factor_per_cm3": {"300 K": 1e+21, "600 K": 1e+21, "900 K": 1e+21}, "seebeck_coefficient_at_that_power_factor_microvolt_per_K": {"300 K": 162, "600 K": 232, "900 K": 266}, "gap_of_these_bands_eV": 3.46}, "structure": {"cell": {"a": 16.478, "b": 5.446, "c": 5.477}, "sites": [["Bi", "8b", 0.1728, 0.2444, 0], ["W", "4a", 0, 0.2563, 0.4631], ["O", "4a", 0, 0.0557, 0.7209], ["O", "4a", 0, 0.454, 0.1211], ["O", "8b", 0.111, 0.2389, 0.3927], ["O", "8b", 0.2499, 0.4963, 0.2085]], "relaxed_in": "r²SCAN", "starting_structure": "a calculated one from the Open Quantum Materials Database"}, "ground_state": {"method": "r²SCAN", "program": "dft", "energy_above_hull_meV_per_atom": 6, "magnetic_order": "none"}, "notes_on_the_results": {"notes": ["The bands are r²SCAN's, corrected by a fit to HSE06's own levels at 50 k-points. Near the edges the fit misses a point that is left out of it by about 16 meV, on average.", "The bands have a gap of 3.46 eV, against a gap of 2.64 eV in r²SCAN with spin–orbit coupling.", "Within 0.3 eV of their top, the valence bands have maxima at a point near k = (0.35, 0.51, 0.42) (one valley, in one spin–orbit branch), at the zone-boundary point k = (0.5, 0.5, 0.5) (one valley, in one spin–orbit branch, 0.01 eV lower), at the zone-boundary point k = (0.5, 0.5, 0.5) (one valley, 0.03 eV lower), at the zone-boundary point k = (0.5, 0.5, 0.5) (one valley, in one spin–orbit branch, 0.03 eV lower) and further off at other points. Here k is in the reciprocal axes of the conventional cell. Near the valence band's top the fit misses one of HSE06's own levels by 47 meV, so a valley there may be only the fit's, and the holes' masses and coefficients may be well off. Valleys with a barrier of under 15 meV between them count as one. Where the coupling parts the spins, a valley that is named for a point may lie beside it.", "The highest power factor is sought among the dopings of 10¹⁷ to 10²¹ per cm³ that give the coefficient the carriers' own sign, and leave the Fermi level within 0.5 eV of the gap. At 300, 600 and 900 K it is still rising at one of those limits.", "The remaining notes are on the crystal's structure and ground state.", "The crystal's relaxation began in space group P2_1 with 18 atoms in the primitive cell, and ended within 0.03 Å of the higher symmetry of space group Cmc2_1.", "The crystal lies 6 meV per atom above another structure of this formula, a measured one (COD 2108252) in space group Pca2_1.", "Without spin–orbit coupling, a wide gap in r²SCAN of an oxide of Bi is typically within about 10% of the measured edge of absorption."]}, "run_times": {"this_property": ["r²SCAN+SOC single point with band energies, 8 runs (18 atoms, 36 k-points): from 18 s (bands at 8 k-points) to 61 s (bands at 90 k-points) on 16 vCPUs (AMD EPYC), summing to 5.0 min.", "Gaussian-process model of a hybrid's correction to the bands, 4 runs: 4 to 5 s each on 4 vCPUs, summing to 17 s.", "HSE06+SOC single point with band energies, 4 runs (18 atoms, 18 k-points, light settings): from 2.1 min to 3.0 min (both of those: bands at 9 k-points) on 16 vCPUs (AMD EPYC), summing to 10 min.", "BoltzTraP2, band interpolation and Boltzmann transport (18 atoms, 28 bands, 435 irreducible k-points): 13 s on 4 vCPUs (AMD EPYC).", "BoltzTraP2, band interpolation and search for valleys (18 atoms, 28 bands, 435 irreducible k-points): 6 s on 4 vCPUs (AMD EPYC).", "Together these used 4.0 vCPU-hours."]}}